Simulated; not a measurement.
{"formula": "MgAl2B28", "space_group": "Cm", "property": "orbital make-up of the electronic states", "method": {"name": "r²SCAN, with Löwdin's projections of the states", "program": "our DFT code", "known_error": "In our tests on 61 crystals, our DFT code and VASP agreed within 0.05 eV on a centre and 1 point on a share nine times in ten, but another choice of orbitals often changes a share by 10 to 60% of itself, and typically moves a centre by 0.1 eV, or by 0.3 for an early metal's d and 0.7 for a metal's p."}, "notes": ["Our DFT code projects the states on free atoms' orbitals, made orthogonal by Löwdin's method, and our own script averages over energy, so counts and shares are approximate.", "A shell's centre is the mean energy of the middle 80% of its filled states, over all its element's atoms, and its marks are the means around their 10% and 90% points. Its count includes its share of the bonds, so a formally empty shell has one too.", "Energies are from the valence-band top, and states are counted down to −17 eV. A shell may have gaps between its marks, so its centre is a mean and needn't be a level. Weight in a distant band can pull a mark far out, and the centre too.", "The shares of the highest filled and the lowest empty state are means over any states that are degenerate with them. Those within 0.3 eV can differ, since a flatter band nearby can outweigh that state.", "The rest of the states lies in shells that aren't named, such as most elements' outer s, or in no orbital, as between the atoms. Most metals' empty p shells aren't projected on, so their neighbours' counts and shares take in part of that weight."], "caution": "The crystal's structure or ground state is in some doubt; see the notes after the results.", "values": {"filled_shells": {"Al 3p": {"electrons_per_atom": 1.3, "centre_eV": -7.61, "lower_mark_eV": -13.5, "upper_mark_eV": -2.7}, "B 2p": {"electrons_per_atom": 2.4, "centre_eV": -5.15, "lower_mark_eV": -11.5, "upper_mark_eV": -1.4}}, "shares_within_0.3_eV_of_the_valence_band_top_percent": {"B 2p": 94, "Al 3p": 1, "the rest": 5}, "shares_within_0.3_eV_of_the_conduction_band_bottom_percent": {"B 2p": 50, "Al 3p": 16, "the rest": 34}, "shares_of_the_highest_filled_state_percent": {"B 2p": 96, "the rest": 3}, "shares_of_the_lowest_empty_state_percent": {"B 2p": 53, "Al 3p": 15, "the rest": 32}}, "structure": {"cell": {"a": 9.918, "b": 10.233, "c": 5.872, "beta": 125.71}, "sites": [["Mg", "2a", -0.0054, 0, 0.057], ["Al", "2a", 0.2738, 0, 0.9221], ["Al", "2a", 0.6108, 0, 0.8581], ["B", "4b", 0.0265, 0.1851, 0.3717], ["B", "4b", 0.0249, 0.1848, 0.6799], ["B", "4b", 0.0402, 0.3356, 0.5395], ["B", "4b", 0.1862, 0.3383, 0.1933], ["B", "4b", 0.1984, 0.1873, 0.3572], ["B", "4b", 0.1991, 0.1881, 0.0457], ["B", "4b", 0.2401, 0.403, 0.7378], ["B", "4b", 0.3143, 0.3324, 0.5666], ["B", "4b", 0.3161, 0.3302, 0.0692], ["B", "4b", 0.3382, 0.0852, 0.341], ["B", "4b", 0.3862, 0.417, 0.3889], ["B", "4b", 0.4064, 0.172, 0.6575], ["B", "4b", 0.4131, 0.1737, 0.1679], ["B", "4b", 0.4807, 0.0996, 0.9814]], "relaxed_in": "r²SCAN", "starting_structure": "a calculated one from the Materials Project"}, "ground_state": {"method": "r²SCAN", "program": "our DFT code", "energy_above_hull_meV_per_atom": 22, "magnetic_order": "none"}, "notes_on_the_results": {"notes": ["The remaining notes are on the crystal's structure and ground state.", "The crystal's relaxation moved far from the starting structure.", "The crystal lies 22 meV per atom above another structure of this formula, one from the Materials Project in space group P1.", "At its size, the gap in r²SCAN is typically 20 to 40% too narrow, by our tests, and can be under half the real one."]}, "run_times": {"this_property": ["Our DFT code, r²SCAN single point with density of states (31 atoms, 150 k-points, 972-point k-mesh for the density of states): 85 s on 16 vCPUs (AMD EPYC)."]}}